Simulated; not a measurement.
{"formula": "Hf2CoB2", "space_group": "P4/mbm", "property": "orbital make-up of the electronic states", "method": {"name": "r²SCAN, with Löwdin's projections of the states", "program": "our DFT code", "known_error": "In our tests on 61 crystals, our DFT code and VASP agreed within 0.05 eV on a centre and 1 point on a share nine times in ten, but another choice of orbitals often changes a share by 10 to 60% of itself, and typically moves a centre by 0.1 eV, or by 0.3 for an early metal's d and 0.7 for a metal's p."}, "notes": ["Our DFT code projects the states on free atoms' orbitals, made orthogonal by Löwdin's method, and our own script averages over energy, so counts and shares are approximate.", "A shell's centre is the mean energy of the middle 80% of its filled states, over all its element's atoms, and its marks are the means around their 10% and 90% points. Its count includes its share of the bonds, so a formally empty shell has one too.", "Energies are from the Fermi level, and states are counted down to −12 eV, or −17 for Hf 5d and B 2p. A shell may have gaps between its marks, so its centre is a mean and needn't be a level. Weight in a distant band can pull a mark far out, and the centre too.", "Densities of states are of both spins, and are converged to about 5%, except beside narrow peaks and in dips. Those at the Fermi level are averaged over about 0.1 eV, so beside a steep edge they take in its tail.", "The rest of the states lies in shells that aren't named, such as most elements' outer s, or in no orbital, as between the atoms. Most metals' empty p shells aren't projected on, so their neighbours' counts and shares take in part of that weight.", "These states are calculated without spin–orbit coupling, which would split Hf 5d.", "The remaining notes are on the crystal's structure and ground state.", "r²SCAN puts the magnetic metals Cr, Fe and Co too low in energy beside many of their compounds, so one that has been made can seem unstable, most of all where that element is among its competing phases.", "r²SCAN can give a metal moments that are too large, or that the real one lacks, and can choose the wrong order."], "structure": {"cell": {"a": 6.087, "c": 3.356}, "sites": [["Hf", "4g", 0.1831, 0.6831, 0], ["Co", "2b", 0, 0, 0.5], ["B", "4h", 0.3973, 0.8973, 0.5]], "relaxed_in": "r²SCAN", "starting_structure": "a calculated one from the Alexandria database"}, "values": {"filled_shells": {"Hf 5d": {"electrons_per_atom": 3.0, "centre_eV": -2.77, "lower_mark_eV": -6.9, "upper_mark_eV": -0.6}, "Co 3d": {"electrons_per_atom": 7.7, "centre_eV": -2.31, "lower_mark_eV": -3.8, "upper_mark_eV": -1.0}, "B 2p": {"electrons_per_atom": 2.6, "centre_eV": -3.13, "lower_mark_eV": -6.7, "upper_mark_eV": -1.0}}, "states_at_the_fermi_level_per_eV_per_atom": 0.31, "mean_states_per_eV_per_atom_in_ranges_from_the_fermi_level": {"−1.5 to 0 eV": 0.61, "−0.3 to 0 eV": 0.4, "0 to 0.3 eV": 0.28, "0 to 1.5 eV": 0.31}, "shares_at_the_fermi_level_percent": {"Hf 5d": 54, "Co 3d": 20, "B 2p": 18, "the rest": 8}, "states_at_the_fermi_level_per_eV_per_atom_of_its_element": {"Hf 5d": 0.42, "Co 3d": 0.31, "B 2p": 0.14}}, "ground_state": {"method": "r²SCAN", "program": "our DFT code", "energy_above_hull_meV_per_atom": 79, "magnetic_order": "ferromagnetic"}, "notes_on_the_results": {"notes": ["Within 1.5 eV of the Fermi level the density of states, per eV and atom and averaged over about 0.1 eV, is highest (1.18) at −1.40 eV. Within 1.5 eV of the Fermi level it is lowest (0.18) at +0.80 eV."]}, "run_times": {"this_property": ["Our DFT code, r²SCAN single point with density of states (10 atoms, 396 k-points, 2,420-point k-mesh for the density of states, spin-polarised): 59 s on 16 vCPUs (Intel Xeon)."]}}